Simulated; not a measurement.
{"formula": "CsBr", "space_group": "Pm-3m", "property": "relaxed structure and ground state", "method": {"name": "BLYP", "program": "dft", "in_general": "The crystal is relaxed with density functional theory in a plane-wave PAW code, using BLYP, a GGA functional, with spin. DFT starts from a learned potential's guess (PET-MAD or PET-OMat) where that lies near the starting structure, and from the starting structure too where the guess goes far. A few collinear magnetic orders are tried wherever a moment survives, and the relaxation keeps the starting symmetry unless such an order lowers it. All this is at 0 K, for perfectly ordered crystals, without zero-point energy, spin–orbit coupling, a Hubbard U or long-range dispersion forces."}, "values": {"volume_Å3_per_atom": 46.12, "density_g_per_cm3": 3.83, "formation_energy_eV_per_atom": -1.814, "band_gap_eV": 3.99, "least_direct_gap_eV": 4.02, "magnetic_order": "none"}, "structure": {"cell": {"a": 4.518}, "sites": [["Cs", "1a", 0, 0, 0], ["Br", "1b", 0.5, 0.5, 0.5]], "relaxed_in": "BLYP", "starting_structure": "a measured one from the Crystallography Open Database", "before_relaxation": {"space_group": "Pm-3m", "cell": {"a": 4.286}, "sites": [["Cs", "1a", 0, 0, 0], ["Br", "1b", 0.5, 0.5, 0.5]]}}, "measured": ["Measured at an unlisted temperature: a = 4.286 Å (Wyckoff, Crystal Structures, volume 1, 1963; COD 9008788). That cell is probably in the old kX units, and so may be 0.2% too short. The relaxed volume is 17.1% larger."], "notes_on_the_results": {"notes": ["Relaxed CsBr: space group Pm-3m, 2 atoms in the primitive cell, 46.12 Å³ per atom, 3.83 g/cm³", "Neighbours: Cs has 8 Br at 3.91 Å [CsBr₈ cube]. Br has 8 Cs at 3.91 Å.", "Formation energy: −1.814 eV per atom, from bcc Cs (space group Im-3m) and solid Br₂ (space group Cmce).", "Magnetism: no moments survive from a start with parallel spins.", "Band gap (BLYP): 3.99 eV, indirect, from M to Γ. The least direct gap is 4.02 eV, at Γ."]}, "run_times": {"this_calculation": ["The learned potential PET-MAD, first guess at the structure, which DFT may not use (2 atoms): 14 s on 4 vCPUs (Intel Xeon).", "BLYP single point (2 atoms, 108 k-points, spin-polarised): 1 s on 4 vCPUs (Intel Xeon).", "BLYP relaxation, 2 runs (2 atoms): 2 s (500 k-points, 2 steps) and 4 s (108 k-points, 8 steps) on 4 vCPUs (Intel Xeon).", "BLYP single point with band energies, 2 runs (2 atoms, 5×5×5 k-mesh): 1 s (bands at 51 k-points) and 1 s (bands at 20 k-points) on 4 vCPUs (Intel Xeon).", "Together these used 92 vCPU-seconds."]}}